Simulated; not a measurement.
{"formula": "SrMg2Bi2", "space_group": "P-3m1", "property": "point defect", "of": {"defect": "Bi vacancy"}, "method": {"name": "DD-RSH-CAM supercell at one k-point, with the atoms held where r²SCAN+rVV10 left them after a search in PBEsol, and corrected for its size", "program": "VASP 6.6.1, with our DFT code for the band gap and the permittivities, and pydefect 0.10.1 for the correction", "known_error": "Seven anion vacancies' levels were 0.2 eV from measured ones on average."}, "notes": ["Charges from +3 to −1 were calculated, in a supercell of 50 atoms whose images lie 11.5 Å apart. There, at one mean-value k-point, away from Γ, VASP relaxed 13 defect structures with PBEsol, and then, with r²SCAN+rVV10, the best at each charge that the defect held. A relaxation stops, often at its first step in the second functional, once it is predicted to gain under 4 meV more in the first or 8 meV in the second, and that gain is counted. One that runs out of steps may have up to 50 meV left. The size correction (after Kumagai and Oba) uses a static permittivity of 15.0 to 16.3 by axis.", "VASP then ran DD-RSH-CAM on four of the defect's structures and on the perfect cell, with the atoms held. Those are the states that were stable in r²SCAN or might become so, and the hybrid hasn't tested any other charge. The valence-band top is the perfect cell's highest level, moved by r²SCAN's step from its k-point to the true top, and the gap of 1.3 eV is DD-RSH-CAM's by our DFT code. These values leave out spin–orbit coupling, which narrows the ground state's gap by 0.57 eV. DD-RSH-CAM's share of exact exchange falls from 100% at short range to 10% at long range, which is the inverse of the crystal's electronic permittivity, and is half way between at 0.4 Å.", "The remaining notes are on the crystal's structure and ground state.", "The ground state's two gaps alone don't show whether spin–orbit coupling has inverted the bands.", "Without spin–orbit coupling, the gap in r²SCAN+rVV10 of a compound of Pb, Bi or Po can be far wider than the real one, as it is in PbTe and Bi₂Te₃.", "With spin–orbit coupling a gap in r²SCAN+rVV10 is usually too narrow, unless the bands are inverted, so it needn't be nearer the real one than the gap without."], "caution": "Some of these results are doubtful; see the notes after them.", "structure": {"cell": {"a": 4.798, "c": 7.936}, "sites": [["Sr", "1a", 0, 0, 0], ["Mg", "2d", "1/3", "2/3", 0.3742], ["Bi", "2d", "1/3", "2/3", 0.7467]], "relaxed_in": "r²SCAN+rVV10", "starting_structure": "a calculated one from the Materials Project"}, "values": {"host_band_gap_eV": 1.27, "stable_charges": [1, 0], "transition_levels": [{"charges": "+1/0", "above_valence_band_eV": null, "below_conduction_band_eV": null}]}, "ground_state": {"method": "r²SCAN+rVV10", "program": "our DFT code", "energy_above_hull_meV_per_atom": 0, "magnetic_order": "none"}, "notes_on_the_results": {"notes": ["A carrier is widely spread in the hybrid. In so small a cell its exchange with itself and the size correction then make its level too deep, so that isn't settled.", "As the Fermi level rises through the gap, the defect's charge goes from +1 to 0. (+1/0) isn't settled, and came out 1.03 eV above the valence-band top and 0.24 eV below the conduction-band bottom. No negative state was found to be stable in the gap (though the crossing (0/−1) lies only 0.05 eV inside the conduction band).", "Counting from the valence-band top, the study from r²SCAN+rVV10's energies, in HSE06's gap of 1.1 eV, has (+1/0) at 0.94 eV. That puts (+1/0) 0.19 eV below HSE06's conduction-band bottom.", "At a charge of +1, its 4 nearest Mg (at first 2.94 Å away) move about 0.1 Å inwards, and its 3 nearest Sr (at first 3.42 Å away) move about 0.1 Å outwards. At a charge of 0, with one unpaired electron and 32% of the atoms' spin on two Mg, its 4 nearest Mg (at first 2.94 Å away) move about 0.2 Å inwards, and its 3 nearest Sr (at first 3.42 Å away) move by under 0.05 Å on average.", "At a charge of 0 a carrier has a wide orbital, which in so small a cell gains up to 0.16 eV too much by exchange with itself, so it may be bound that much less."]}, "run_times": {"this_property": ["Our DFT code, r²SCAN DFPT permittivity and Born charges with their ground state (5 atoms, 196 k-points, 847-point k-mesh for the density and further k-points of its own for the field's response): 39 s on 16 vCPUs (AMD EPYC).", "Our DFT code, RPA@r²SCAN dielectric matrix at one q-point with its ground state (5 atoms, 4 k-points, 660 empty bands, 150 eV screening cutoff): 9 s on 16 vCPUs (AMD EPYC).", "Our DFT code, DD-RSH-CAM single point (5 atoms, 144 k-points): 29 s on 16 vCPUs (AMD EPYC).", "Our DFT code, DD-RSH-CAM's screened stand-in single point with band energies (5 atoms, 144 k-points, bands at 1 k-point): 43 s on 16 vCPUs (AMD EPYC).", "Our DFT code, r²SCAN single point, 2 runs (5 atoms): 4 s (75 k-points) and 8 s (288 k-points) on 4 vCPUs (AMD EPYC).", "Our DFT code, r²SCAN single point with band energies, 2 runs (5 atoms, 75 k-points): 6 s (bands at 19 k-points) and 8 s (bands at 68 k-points) on 4 vCPUs (AMD EPYC).", "Our DFT code, HSE06 single point with band energies (5 atoms, 144 k-points, bands at 1 k-point): 36 s on 16 vCPUs (AMD EPYC).", "Our DFT code, r²SCAN single point with band energies (5 atoms, 144 k-points, bands at 4 k-points): 7 s on 4 vCPUs (AMD EPYC).", "Our DFT code, r²SCAN DFPT Γ-point phonons, permittivity and Born charges with their ground state (5 atoms, 196 k-points, 847-point k-mesh for the density and further k-points of its own for the field's response): 48 s on 16 vCPUs (AMD EPYC).", "pydefect, finite-size charge corrections, 17 runs: 2 to 3 s each on 4 vCPUs, summing to 37 s.", "Its runs, timed or not, include those on the perfect crystal, and the semilocal search for the defect's structures."]}}